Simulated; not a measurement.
{"formula": "Sb3AsSe6", "space_group": "P2_1/m", "property": "point defect", "of": {"defect": "Se vacancy", "site": ["Se", "2e", 0.0347, 0.25, 0.8815]}, "method": {"name": "r²SCAN+rVV10 supercell at one k-point, searched from several starting structures in PBEsol, corrected for its size, and set against HSE06's band edges", "program": "VASP 6.6.1, with our DFT code for the band edges and the permittivity, and pydefect 0.10.1 for the correction", "known_error": "Seven anion vacancies' levels were 0.6 eV from measured ones on average; formation energies were 0.5 eV off for Schottky and Frenkel pairs, nearly all in halides, and a like calculation of neutral oxygen vacancies was 0.8 eV off."}, "caution": "Some of these results are doubtful; see the notes after them.", "structure": {"cell": {"a": 11.885, "b": 3.915, "c": 12.497, "beta": 106.19}, "sites": [["Sb", "2e", 0.0604, 0.25, 0.3418], ["Sb", "2e", 0.4304, 0.25, 0.8607], ["Sb", "2e", 0.645, 0.25, 0.5652], ["As", "2e", 0.8254, 0.25, 0.0534], ["Se", "2e", 0.0347, 0.25, 0.8815], ["Se", "2e", 0.2438, 0.25, 0.2669], ["Se", "2e", 0.3849, 0.25, 0.0552], ["Se", "2e", 0.4249, 0.25, 0.604], ["Se", "2e", 0.7478, 0.25, 0.2128], ["Se", "2e", 0.8666, 0.25, 0.5075]], "relaxed_in": "r²SCAN+rVV10", "starting_structure": "a calculated one from the Alexandria database"}, "values": {"host_band_gap_eV": 0.39, "stable_charges": [2, 0], "further_charges_may_be_stable": true, "transition_levels": [{"charges": "+2/0", "above_valence_band_eV": 0.13, "below_conduction_band_eV": 0.27}], "formation_energy_with_fermi_level_at_valence_band_top_eV": {"+2": 0.58, "0": 0.83}, "formation_energy_with_fermi_level_in_mid_gap_eV": 0.83, "growth_for_these_energies": {"favours_the_defect": "most", "chemical_potentials_from_elements_at_0_K_eV": {"Se": -0.23}, "in_equilibrium_with": ["the phases into which the crystal would decompose, in its place", "elemental As", "solid As₂Se₃ from the Materials Project"]}, "opposite_growth": {"chemical_potentials_from_elements_at_0_K_eV": {"Se": -0.01}, "in_equilibrium_with": ["the phases into which the crystal would decompose, in its place", "solid Sb₂Se₃ from the Materials Project", "solid SbSe₂ (structure by analogy)"], "adds_to_formation_energy_eV": 0.22}}, "ground_state": {"method": "r²SCAN+rVV10", "program": "our DFT code", "energy_above_hull_meV_per_atom": 44, "magnetic_order": "none"}, "notes_on_the_results": {"notes": ["Charges from +4 to 0 were calculated, in a supercell of 60 atoms whose images lie 11.7 Å apart. There, at one mean-value k-point, away from Γ, VASP relaxed 16 defect structures with PBEsol, and then, with r²SCAN+rVV10, the best at each charge that the defect held. A relaxation stops, often at its first step in the second functional, once it is predicted to gain under 4 meV more in the first or 8 meV in the second, and that gain is counted. One that runs out of steps may have up to 50 meV left. The size correction (after Kumagai and Oba) uses a static permittivity taken as 22 to 86 by axis. In our DFT code's perturbation theory with r²SCAN a polar vibration is too near zero in frequency to fix the permittivity, and that vibration is taken as real and very soft. That functional gives this crystal a direct gap of only 0.32 eV, so the permittivity is a rough one, from a coarse k-mesh that avoids the points of high symmetry. Of three sites it is on the one that is lowest at a charge of +2, by 0.13 and 0.66 eV in PBEsol. Its other charges were started only there, and on another site its levels may differ. Of the six sites that Se has, only three were calculated.", "Aligned by the mean electrostatic potential, HSE06's valence-band top lies 0.12 eV below r²SCAN+rVV10's, and its conduction-band bottom 0.14 eV above r²SCAN+rVV10's, whose gap is 0.13 eV with the supercell's settings. These values leave out spin–orbit coupling, which narrows the ground state's gap by 0.02 eV. Unless it is said below, a deep level stays put while those edges move, so its depth changes by that edge's shift.", "The level (+2/0) is where those two charges cross, but the charge +1 may be stable between them, since not every starting structure settled in the search for a distortion that traps its electron. The charge of 0 may not be stable at all, since the state at a charge of +1 may lie lower.", "At a charge of +2, its 2 nearest As (at first 2.55 Å away) move about 0.55 Å outwards. At a charge of 0, its 2 nearest As (at first 2.55 Å away) move about 0.15 Å inwards, and two As have formed a bond of 2.58 Å.", "These energies put the crystal 44 meV per atom above its competing phases of other formulas, so it is taken as level with them, which narrows the chemical potentials' range or fixes them.", "No run was made at a negative charge, since the search stops where PBEsol shows no level of the defect's own for more electrons, so such a state isn't ruled out. Not every starting structure settled in the search for a distortion that traps an electron at a charge of +2, so a lower state at a charge of +1 may have been missed.", "These further numbers aren't settled. A state at a charge of +1 isn't counted, since a carrier might trap itself more deeply. If it is counted, then by r²SCAN+rVV10's own states, at +2, +1 and 0, (+2/+1) lies 0.11 eV inside the conduction band. A carrier in a wide orbital is counted from its band edge there, and moves with it from r²SCAN to HSE06. The energy of so spread an electron depends on the cell. At its one k-point, the perfect crystal's lowest empty level lies 0.41 eV above the conduction-band bottom.", "The remaining notes are on the crystal's structure and ground state.", "The ground state's band edges weren't searched for again with spin–orbit coupling, so its gap with that may be too wide.", "In r²SCAN+rVV10, a gap as narrow as this crystal's is often half the real one, or less."]}, "run_times": {"this_property": ["Our DFT code, r²SCAN single point (20 atoms, 18 k-points): 20 s on 4 vCPUs (AMD EPYC).", "Our DFT code, r²SCAN single point (20 atoms, 72 k-points): 14 s on 16 vCPUs (AMD EPYC).", "Our DFT code, r²SCAN single point with band energies, 3 runs (20 atoms, 48 k-points): from 15 s (bands at 15 k-points) to 36 s (bands at 101 k-points) on 16 vCPUs (AMD EPYC), summing to 71 s.", "Our DFT code, r²SCAN single point with band energies (20 atoms, 32 k-points, bands at 4 k-points): 28 s on 4 vCPUs (AMD EPYC).", "Our DFT code, HSE06 single point with band energies, 3 runs (20 atoms, 36 k-points): from 62 min (bands at 2 k-points) to 2.8 h (bands at 10 k-points) on 32 vCPUs (AMD EPYC), summing to 6.3 h.", "Our DFT code, r²SCAN DFPT permittivity and Born charges with their ground state (20 atoms, 18 k-points): 9.6 min on 16 vCPUs (AMD EPYC).", "Our DFT code, r²SCAN DFPT Γ-point phonons with their ground state (20 atoms, 18 k-points): 53 min on 16 vCPUs (AMD EPYC).", "pydefect, finite-size charge corrections, 15 runs: 2 to 3 s each on 4 vCPUs (AMD EPYC), summing to 43 s.", "Its runs, timed or not, include those on the perfect crystal, and any on an element, but not those behind its hull of competing phases."]}}